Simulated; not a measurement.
{"formula": "CrRh2", "space_group": "P6_3/mmc", "property": "orbital make-up of the electronic states", "method": {"name": "r²SCAN, with Löwdin's projections of the states", "program": "our DFT code", "known_error": "In our tests on 61 crystals, our DFT code and VASP agreed within 0.05 eV on a centre and 1 point on a share nine times in ten, but another choice of orbitals often changes a share by 10 to 60% of itself, and typically moves a centre by 0.1 eV, or by 0.3 for an early metal's d and 0.7 for a metal's p."}, "notes": ["Our DFT code projects the states on free atoms' orbitals, made orthogonal by Löwdin's method, and our own script averages over energy, so counts and shares are approximate.", "A shell's centre is the mean energy of the middle 80% of its filled states, over all its element's atoms, and its marks are the means around their 10% and 90% points. Its count includes its share of the bonds, so a formally empty shell has one too.", "Energies are from the Fermi level, and states are counted down to −12 eV, or −17 for Cr 3d. A shell may have gaps between its marks, so its centre is a mean and needn't be a level. Weight in a distant band can pull a mark far out, and the centre too.", "Densities of states are of both spins, and are converged to about 5%, except beside narrow peaks and in dips. Those at the Fermi level are averaged over about 0.1 eV, so beside a steep edge they take in its tail.", "The rest of the states lies in shells that aren't named, such as most elements' outer s, or in no orbital, as between the atoms. Most metals' empty p shells aren't projected on, so their neighbours' counts and shares take in part of that weight.", "The remaining notes are on the crystal's structure and ground state.", "r²SCAN puts the magnetic metals Cr, Fe and Co too low in energy beside many of their compounds, so one that has been made can seem unstable, most of all where that element is among its competing phases.", "r²SCAN can give a metal moments that are too large, or that the real one lacks, and can choose the wrong order."], "caution": "The crystal's structure or ground state is in some doubt; see the notes after the results.", "structure": {"cell": {"a": 2.697, "c": 12.861}, "sites": [["Cr", "2b", 0, 0, 0.25], ["Rh", "4f", "1/3", "2/3", 0.0912]], "relaxed_in": "r²SCAN", "starting_structure": "a calculated one from the Alexandria database"}, "values": {"filled_shells": {"Cr 3d": {"electrons_per_atom": 4.9, "centre_eV": -2.38, "lower_mark_eV": -4.7, "upper_mark_eV": -0.7}, "Rh 4d": {"electrons_per_atom": 8.2, "centre_eV": -2.99, "lower_mark_eV": -5.2, "upper_mark_eV": -0.8}}, "states_at_the_fermi_level_per_eV_per_atom": 0.73, "mean_states_per_eV_per_atom_in_ranges_from_the_fermi_level": {"−1.5 to 0 eV": 1.25, "−0.3 to 0 eV": 0.81, "0 to 0.3 eV": 0.79, "0 to 1.5 eV": 0.94}, "shares_at_the_fermi_level_percent": {"Rh 4d": 66, "Cr 3d": 26, "the rest": 8}, "states_at_the_fermi_level_per_eV_per_atom_of_its_element": {"Cr 3d": 0.58, "Rh 4d": 0.72}}, "ground_state": {"method": "r²SCAN", "program": "our DFT code", "energy_above_hull_meV_per_atom": 66, "magnetic_order": "antiferromagnetic"}, "notes_on_the_results": {"notes": ["Within 1.5 eV of the Fermi level the density of states, per eV and atom and averaged over about 0.1 eV, is highest (1.94) at −1.45 eV. Within 1.5 eV of the Fermi level it is lowest (0.73) at the Fermi level.", "The remaining notes are on the crystal's structure and ground state.", "Another structure of this formula, one from Alexandria in space group Pnma, lies 14 meV per atom below the crystal.", "In its magnetic order, a distortion strains the crystal by up to 0.6% and shifts atoms by up to 0.02 Å, which is averaged out in the structure that is given."]}, "run_times": {"this_property": ["Our DFT code, r²SCAN single point with density of states (12 atoms, 312 k-points, 1,680-point k-mesh for the density of states, spin-polarised): 48 s on 16 vCPUs (AMD EPYC)."]}}